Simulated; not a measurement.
{"formula": "La4As2O4S5", "space_group": "P1", "property": "second-order optical susceptibility", "method": {"name": "r²SCAN perturbation theory to third order, for the electrons at low frequency with the ions held", "program": "The DFT code, with our own scripts for the figures over directions", "known_error": "In our tests on 17 crystals with gaps over 1.5 eV in r²SCAN, a main entry was typically 15% from the one measured with infrared light and at worst 3 times it, in NaNO₂, and small entries were far rougher."}, "notes": ["The response has local fields but no excitons, and keeps r²SCAN's own gap, which is about 2.1 eV on its k-mesh, though a mesh can miss the band edges.", "d is half of χ⁽²⁾, in Voigt's notation with x along a and y in the plane of a and b. Symmetry, and Kleinman's at low frequency, gives the entries that aren't listed, and all change sign in the inverted crystal.", "A powder's d is Kurtz and Perry's root mean square over orientations, which ignores phase matching. The largest d is a size, without its sign.", "The remaining notes are on the crystal's structure and ground state.", "The gap in r²SCAN is typically 20 to 30% too narrow, by our tests."], "caution": "The crystal's structure or ground state is in some doubt; see the notes after the results.", "values": {"powder_d_pm_per_V": 8.07, "largest_d_with_pump_and_harmonic_polarised_alike_pm_per_V": 15.2, "light_polarised_for_that_d": "at θ = 84° from z and φ = 5° from x", "d_pm_per_V": {"d11": 14.7, "d22": 7.69, "d13": -5.04, "d12": 3.19, "d23": -2.61, "d31": 2.59, "d32": -1.99, "d33": 1.36, "d14": 0.9, "d16": 0.56}, "refractive_indices_for_light_polarised": {"at θ = 87° from z and φ = −130° from x": 2.32, "at θ = 43° from z and φ = −37° from x": 2.393, "at θ = 47° from z and φ = 136° from x": 2.483}, "miller_ratio_pm_per_V": 0.075}, "structure": {"cell": {"a": 4.19, "b": 8.306, "c": 9.572, "alpha": 100.17, "beta": 104.66, "gamma": 92.24}, "sites": [["La", "1a", 0, 0, 0], ["La", "1a", 0.0089, 0.4961, 0.9889], ["La", "1a", 0.3453, 0.1878, 0.7309], ["La", "1a", 0.3503, 0.6951, 0.7333], ["As", "1a", 0.6344, 0.9479, 0.3474], ["As", "1a", 0.9014, 0.3907, 0.369], ["O", "1a", 0.4285, 0.4695, 0.8575], ["O", "1a", 0.4327, 0.9724, 0.8719], ["O", "1a", 0.926, 0.2172, 0.8624], ["O", "1a", 0.9342, 0.7253, 0.8667], ["S", "1a", 0.086, 0.1383, 0.3808], ["S", "1a", 0.5248, 0.2996, 0.1539], ["S", "1a", 0.7236, 0.7532, 0.1745], ["S", "1a", 0.7192, 0.423, 0.5729], ["S", "1a", 0.781, 0.8895, 0.5735]], "relaxed_in": "r²SCAN", "starting_structure": "a calculated one from the Materials Project"}, "ground_state": {"method": "r²SCAN", "program": "dft", "energy_above_hull_meV_per_atom": 47, "magnetic_order": "none"}, "notes_on_the_results": {"notes": ["Miller's ratio is the powder's d over the cube of the mean linear susceptibility. The run bounds its own numerical error at 0.01 pm/V in an entry of d.", "The remaining notes are on the crystal's structure and ground state.", "The crystal's relaxation moved far from the starting structure."]}, "run_times": {"this_property": ["r²SCAN DFPT Raman tensors and χ⁽²⁾ with their ground state (15 atoms, 54 k-points, further k-points of its own for the field's response): 8.7 min on 16 vCPUs (Intel Xeon)."]}}